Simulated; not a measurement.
{"formula": "EuCuScTe3", "space_group": "Cmcm", "property": "magnetic ground state among collinear orders", "method": {"name": "r²SCAN+rVV10", "program": "dft", "known_error": "On compounds whose moments are Eu's in our tests, it told rightly whether a magnet has a net moment or is an antiferromagnet in 40 of 65, gave a net moment to 25 of the 51 antiferromagnets, and gave moments to all 6 that have no magnetic order. Its competing phases and elements may have used any of our builds. Put on one zero, their energies agreed within 0.13 meV per atom in nine of ten, but about one magnetic run in fifty ended in another state."}, "notes": ["The moments are spins alone, and a site's is that within a sphere whose radius is about 0.4 of its atom's shortest bond.", "The values with spin–orbit coupling rest on a further run, with no atom moved and the spins started along c. All the others leave it out.", "r²SCAN can make the volume of a compound of divalent Eu 5% too small.", "r²SCAN puts europium's filled 4f states too high, so the real gap may be much wider than r²SCAN's."], "caution": "Some of these results are doubtful; see the notes after them.", "values": {"magnetic_order": "ferromagnetic", "kind_of_order_is_decided_in_this_method": false, "net_moment_μB_per_formula_unit": 7.0, "magnetisation_T": 0.51, "site_moments_μB": {"Eu": 6.9}, "with_spin_orbit": {"sizes_of_spin_moments_μB": {"Eu": 6.87}, "net_spin_moment_μB_per_formula_unit": 6.97}, "without_it_on_the_same_k_points": {"sizes_of_spin_moments_μB": {"Eu": 6.9}, "net_spin_moment_μB_per_formula_unit": 7.0}, "list_of_orders": [{"order": "parallel spins", "energy_meV_per_magnetic_atom": 0}, {"order": "spins opposed in none of the Eu–Eu pairs at 4.21 Å, half at 5.83 Å and none at 7.34 Å", "energy_meV_per_magnetic_atom": 0.7}, {"order": "spins opposed in none of the Eu–Eu pairs at 4.21 Å, none at 5.83 Å and all at 7.34 Å", "energy_meV_per_magnetic_atom": 1.0}, {"order": "spins opposed in none of the Eu–Eu pairs at 4.21 Å, all at 5.83 Å and none at 7.34 Å", "energy_meV_per_magnetic_atom": 1.4}, {"order": "spins opposed in all of the Eu–Eu pairs at 4.21 Å, half at 5.83 Å and half at 7.34 Å", "energy_meV_per_magnetic_atom": 4.7}]}, "structure": {"cell": {"a": 4.211, "b": 14.063, "c": 10.856}, "sites": [["Eu", "4c", 0, 0.2423, 0.25], ["Cu", "4c", 0, 0.5302, 0.25], ["Sc", "4a", 0, 0, 0], ["Te", "4c", 0, 0.9206, 0.25], ["Te", "8f", 0, 0.3606, 0.5572]], "relaxed_in": "r²SCAN+rVV10", "starting_structure": "a calculated one from the Alexandria database"}, "ground_state": {"method": "r²SCAN+rVV10", "program": "dft", "energy_above_hull_meV_per_atom": 0}, "notes_on_the_results": {"notes": ["By their coarse meshes of k-points, the list's energies can be several meV off.", "The magnetic order is undecided, since the lowest states are too close to rank with confidence. One of them has opposed spins and no net moment, and the values are for another.", "This is the lowest state found from seven collinear starts. The list's distances and energies, per Eu, are from rougher runs with fewer k-points, on the structure relaxed from parallel spins. With the full k-points, and relaxed only where that promised a gain, the best other state of short period (spins opposed in none of the pairs at 4.21 Å, none at 5.83 Å and all at 7.34 Å) lies 1.0 meV per Eu higher. An order that turns over less often, as with two layers up and two down, or unevenly, as with one spin in four, lies closer to parallel spins, at +0.7 meV per Eu with the full k-points, but isn't counted as the best other state. The list leaves out further states, from +1.4 up."]}}